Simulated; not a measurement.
{"formula": "Co3Cr3Sb2O16", "space_group": "P1", "property": "band gap", "method": {"name": "HSE06, without phonons or spin–orbit coupling, but for the values that name the coupling", "program": "dft", "known_error": "In our tests on 44 magnetic insulators of 3d metals, HSE06 missed the measured gap, mostly an edge of absorption, by 0.7 eV on average, and was usually too wide."}, "notes": ["The least direct gap is taken within one spin.", "That is with the moments along c, and is only an estimate, since a magnet's band edges may be other states in the two methods.", "Coordinates of k are in the reciprocal axes of the conventional cell.", "The remaining notes are on the crystal's structure and ground state.", "r²SCAN+U can choose the wrong magnetic order, or give one to a crystal that really has none."], "caution": "The crystal's structure or ground state is in some doubt; see the notes after the results.", "values": {"band_gap_eV": 2.08, "gap_type": "indirect", "valence_top_at": "zone-boundary point k = (0.5, 0.5, 0.5)", "conduction_bottom_at": "zone-boundary point k = (0, 0.5, 0)", "least_direct_gap_eV": 2.19, "least_direct_gap_at": "zone-boundary point k = (0, 0.5, 0)", "band_gap_with_spin_orbit_eV": 2.08, "sizes_of_the_largest_moments_within_atomic_spheres_μB": {"Cr": 1.73, "Co": 1.01}}, "structure": {"cell": {"a": 5.689, "b": 5.705, "c": 9.13, "alpha": 88.79, "beta": 88.94, "gamma": 60.29}, "sites": [["Co", "1a", 0, 0, 0], ["Co", "1a", 0.0047, 0.5064, -0.0016], ["Co", "1a", 0.8257, 0.3345, 0.4947], ["Cr", "1a", 0.33, 0.831, 0.4883], ["Cr", "1a", 0.3397, 0.3334, 0.5098], ["Cr", "1a", 0.5018, -0.0024, 0.992], ["Sb", "1a", 0.5234, 0.4953, 0.7756], ["Sb", "1a", 0.8434, 0.8192, 0.2722], ["O", "1a", 0.0054, -0.007, 0.3892], ["O", "1a", 0.0098, 0.4858, 0.3833], ["O", "1a", 0.1387, 0.6844, 0.1183], ["O", "1a", 0.1604, 0.1644, 0.0951], ["O", "1a", 0.1636, 0.1686, 0.5883], ["O", "1a", 0.2131, 0.6452, 0.6272], ["O", "1a", 0.3483, 0.3283, 0.8931], ["O", "1a", 0.3431, 0.8382, 0.8877], ["O", "1a", 0.4962, 0.4918, 0.3898], ["O", "1a", 0.5063, 0.9904, 0.3894], ["O", "1a", 0.653, 0.6467, 0.6141], ["O", "1a", 0.6536, 0.1985, 0.626], ["O", "1a", 0.6865, 0.6885, 0.1177], ["O", "1a", 0.6947, 0.1285, 0.1199], ["O", "1a", 0.8527, 0.836, 0.8943], ["O", "1a", 0.8593, 0.329, 0.8833]], "relaxed_in": "r²SCAN+U (U = 2.3 eV on Co and 1 eV on Cr)", "starting_structure": "a calculated one from the Materials Project"}, "ground_state": {"method": "r²SCAN+U", "program": "dft", "energy_above_hull_meV_per_atom": 167, "band_gap_eV": 0.61, "band_gap_with_spin_orbit_eV": 0.61, "magnetic_order": "ferromagnetic", "kind_of_order_is_decided_in_this_method": false}, "notes_on_the_results": {"notes": ["Both edges belong to the majority spin.", "Spin–orbit coupling doesn't change the gap in r²SCAN+U on this structure, and so is taken not to change HSE06's.", "The remaining notes are on the crystal's structure and ground state.", "The magnetic order is undecided, since the lowest states are too close to rank with confidence."]}, "run_times": {"this_property": ["HSE06 single point with band energies, with its SCF unconverged, 2 runs (24 atoms, 32 k-points, bands at 7 k-points, spin-polarised): 2.9 to 6.2 min each on 16 vCPUs (AMD EPYC).", "PBEsol+U single point, 2 runs (24 atoms, 12 k-points, spin-polarised): 21 to 31 s each on 4 vCPUs.", "PBEsol+U search for the lowest filling of the orbitals (24 atoms, 12 k-points, spin-polarised, light settings): 8.8 min on 4 vCPUs (Intel Xeon).", "HSE06 single point with band energies (24 atoms, 32 k-points, bands at 7 k-points, spin-polarised): 2.5 min on 16 vCPUs (AMD EPYC).", "Together these used 3.7 vCPU-hours."]}}